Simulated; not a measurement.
{"formula": "Y2IrPd", "space_group": "P4/mmm", "property": "Mössbauer parameters", "of": {"nucleus": "193Ir"}, "method": {"name": "r²SCAN", "program": "dft", "known_error": "These runs use's own PAW data, which differ from the ground state's."}, "notes": ["Spin–orbit coupling is left out, which can move the gradients at and beside Ir. In our tests it moved some heavy elements' by next to nothing, and Bi's in Bi₂Se₃ by over half."], "structure": {"cell": {"a": 4.902, "c": 3.423}, "sites": [["Y", "2e", 0, 0.5, 0.5], ["Ir", "1a", 0, 0, 0], ["Pd", "1c", 0.5, 0.5, 0]], "relaxed_in": "r²SCAN", "starting_structure": "a calculated one from the Open Quantum Materials Database"}, "values": {"sites": {"Ir": {"isomer_shift_mm_per_s": 1.79, "quadrupole_splitting_mm_per_s": -0.62, "Vzz_1e21_V_per_m2": -4.0, "asymmetry": 0, "Vzz_axis": "along c"}}}, "ground_state": {"method": "r²SCAN", "program": "dft", "energy_above_hull_meV_per_atom": 21, "magnetic_order": "none"}, "notes_on_the_results": {"notes": ["The parameters are for atoms at rest. Velocities are for the γ ray of 73 keV. The splitting has the sign of eQVzz, for the ground level's tabulated quadrupole moment Q of +751 mb (Stone, IAEA, INDC(NDS)-0833, 2021).", "By Löwdin's projections in the DFT code, Ir's d orbitals hold 8.16 electrons, and dxy + dx²−y² − (dxz + dyz)/2 − dz² is +0.03, with z along the axis of Vzz. These counts move charge from anions to cations, so they compare only between sites with like neighbours, and to about 0.03 electron. A positive imbalance makes Vzz more positive, but uneven p orbitals, which aren't counted, often outweigh it.", "The isomer shift is against Ir metal, from the density at the nucleus by a straight line that is fitted to the measured shifts of 7 sites. So few sites make the known error itself unsure, and five of them are complex ions, which we calculated in salts of our own choice.", "The remaining notes are on the crystal's structure and ground state.", "The crystal lies 21 meV per atom above another structure of this formula, one from the Materials Project in space group Fm-3m."]}, "run_times": {"this_property": ["r²SCAN single point with electric field gradients (4 atoms, 11,776 k-points): 1.9 min on 4 vCPUs (Intel Xeon).", "r²SCAN single point with electric field gradients on a coarser k-mesh as a check (4 atoms, 4,608 k-points): 46 s on 4 vCPUs (Intel Xeon).", "r²SCAN single point (4 atoms, 2,560 k-points): 32 s on 4 vCPUs (Intel Xeon).", "Together these used 13 vCPU-minutes."]}}